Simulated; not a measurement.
{"formula": "Ta5Si3", "space_group": "I4/mcm", "property": "dilute substitutional solute", "of": {"solute": "Sb"}, "method": {"name": "r²SCAN supercell, relaxed in a fixed cell and corrected for its strain", "program": "dft", "known_error": "In pure non-magnetic metals, plain r²SCAN missed 22 measured heats of solution by 0.13 eV on average and up to 0.5, 32 changes of volume by 0.6 Å³ and up to 3.8, with transition metals' the worst, and 18 bindings with a vacancy by 0.07 eV and up to 0.2, and all three heats at saturation were 0.3 to 0.7 eV too high; no compound was checked."}, "notes": ["One atom of Sb took the place of one of Si or Ta in a supercell of 80 atoms that repeats every 11.9 Å, and the atoms were relaxed in the fixed cell. Each of four unlike sites was calculated.", "No site between the atoms was calculated. Each relaxation kept its starting symmetry, so a lower form with less would have been missed. Zero-point motion and the entropy of vibrations are left out.", "An element's sites are numbered in the order in which the structure lists them.", "The values leave out spin–orbit coupling."], "caution": "The crystal's structure or ground state is in some doubt; see the notes after the results.", "structure": {"cell": {"a": 6.528, "c": 11.855}, "sites": [["Ta", "4c", 0, 0, 0], ["Ta", "16l", 0.1651, 0.6651, 0.1499], ["Si", "4a", 0, 0, 0.25], ["Si", "8h", 0.3704, 0.8704, 0]], "relaxed_in": "r²SCAN", "starting_structure": "a measured one from the Crystallography Open Database"}, "values": {"replaces": "Si", "site": ["Si", "4a", 0, 0, 0.25], "heat_of_solution_from_its_element_eV": 0.26, "chemical_potential_of_the_replaced_atom_for_that_heat_from_its_element_eV": -1.54, "heat_of_solution_at_saturation_eV": 0.54, "change_of_volume_Å3_per_solute_atom": 8.0}, "ground_state": {"method": "r²SCAN", "program": "dft", "energy_above_hull_meV_per_atom": 0, "magnetic_order": "none"}, "notes_on_the_results": {"notes": ["Its heat of solution on Si1 is 0.26 eV, counted from rhombohedral Sb (space group R-3m). That is for the growth of the host that favours the solute most, with a chemical potential, counted from the element at 0 K, of −1.54 eV for Si, in equilibrium with solid Ta₂Si from the Materials Project. It would be 1.86 eV on Si2, 2.93 eV on Ta2 and 4.36 eV on Ta1, in the growth that favours each. So those differences aren't site preferences. In a growth in which the host is poorest in Si, the Sb prefers the site of Si1 to that of Ta2 by 3.46 eV. In a growth in which the host is poorest in Ta, the Sb prefers the site of Si1 to that of Ta2 by 1.36 eV. At saturation the heat on Si1 is 0.54 eV, with chemical potentials, counted from the elements at 0 K, of −0.28 eV for Sb and −1.54 eV for Si, in equilibrium with solid Ta₂Si from the Materials Project and solid Ta₅Sb₄ from the Materials Project. The higher that is, the less dissolves.", "Relaxing moves the nearest atoms: 10 Ta by 0.08 Å outwards on average. By the cell's stress and the host's bulk modulus, each atom of Sb would swell the crystal by 8.0 Å³, or 51% of a mean atom's volume. For the fixed cell's strain, 0.02 eV has been taken off its energy there. No moment was put on the solute.", "The remaining notes are on the crystal's structure and ground state.", "Learned potentials relaxed some other structures of this formula and put them higher, and DFT didn't calculate them, so one may still be lower."]}, "run_times": {"this_property": ["Choice of a supercell: 4 s on 16 vCPUs (AMD EPYC).", "r²SCAN single point, 11 runs: from 13 s (16 atoms, 540 k-points) to 5.4 min (80 atoms, 108 k-points) on 16 vCPUs (AMD EPYC), summing to 24 min.", "r²SCAN relaxation in a fixed cell, 8 runs (80 atoms, 3×3×3 k-mesh): from 39 s (4 steps) to 5.0 min (6 steps) on 16 vCPUs (AMD EPYC), summing to 16 min.", "Together these used 10 vCPU-hours.", "Its runs, timed or not, include those on the perfect crystal, but not any shared ones behind its elements' energies and its competing phases."]}}